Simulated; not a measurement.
{"formula": "CuTeSe2", "space_group": "Cm", "property": "optical response and colour of a metal", "method": {"name": "r²SCAN+rVV10", "program": "dft", "known_error": "In our tests on 21 metals, its reflectance near 633 nm missed the measured one by 4 percentage points in the median, but by 19 to 28 in copper, TiN and AuAl₂, and in an earlier test by 38 in VN."}, "notes": ["The spectrum is that of independent particles, without local fields or spin–orbit coupling. The free electrons' damping isn't calculated, but taken as 0.1 eV. The transitions between bands are smeared by 0.1 eV, and their lifetimes, which would smooth peaks and dips, are left out.", "A reflectance is a flat surface's at normal incidence, and the colour is that of its mirror reflection in daylight. They and ε are means over polarisations. The film is free-standing and has that mean ε, and the sunlight is AM1.5G. The sphere is far smaller than the wavelength, and a value for a range is a mean over photon energy.", "r²SCAN+rVV10 puts the filled d bands of Cu too high, so any transitions from them begin too low, in a true metal by some tenths of an eV.", "The lowest plasmon is taken as the first energy at which ε₁ rises through zero with an ε₂ under 2, or under 5 if that zero is sharp. The strongest peak of energy loss can lie far higher. Over 8 eV ε₁ often grazes zero, so the plasmon can be many eV wide, and another zero could have counted. Its energy hasn't been tested against measurement."], "caution": "The crystal's structure or ground state is in some doubt; see the notes after the results.", "values": {"unscreened_plasma_energy_of_free_electrons_eV": 2.9, "least_unscreened_plasma_energy_over_polarisations_eV": 0.92, "polarisation_of_plasmon_and_onset": "in the direction in which the crystal conducts best", "lowest_plasmon_eV": 18.32, "interband_onset_eV": null, "reflectance_percent": {"450 nm": 43, "550 nm": 43, "633 nm": 44, "650 nm": 45}, "permittivity_at_633_nm": {"ε1": 5.4, "ε2": 13}, "interband_ε2": {"0.5 eV": 13, "0.75 eV": 12, "1 eV": 12, "1.25 eV": 10, "1.5 eV": 13, "2 eV": 13, "3 eV": 7.9, "5 eV": 5.1}, "colour_CIELAB": {"L*": 71, "a*": -1, "b*": 0, "C*": 1}, "sunlight_absorbed_by_an_opaque_piece_percent": 52, "daylight_through_a_10_nm_film_percent": 30, "width_of_hyperbolic_range_eV": 1.19, "absorption_of_a_small_sphere_in_water_um2_per_um3": {"400 to 700 nm": 22, "700 to 1350 nm": 9.3}, "mean_interband_ε2_from_800_to_2500_nm": 12}, "structure": {"cell": {"a": 14.768, "b": 3.71, "c": 9.081, "beta": 125.97}, "sites": [["Cu", "2a", 0, 0, 0], ["Cu", "2a", 0.2231, 0, 0.8501], ["Te", "2a", 0.4019, 0, 0.3222], ["Te", "2a", 0.7295, 0, 0.4702], ["Se", "2a", 0.1866, 0, 0.0709], ["Se", "2a", 0.4327, 0, 0.0685], ["Se", "2a", 0.6519, 0, 0.6542], ["Se", "2a", 0.9381, 0, 0.6951]], "relaxed_in": "r²SCAN+rVV10", "starting_structure": "a calculated one from the Alexandria database"}, "ground_state": {"method": "r²SCAN+rVV10", "program": "dft", "energy_above_hull_meV_per_atom": 96, "magnetic_order": "none"}, "notes_on_the_results": {"notes": ["The free electrons' plasma energy is 2.90 eV (4.7 along b, 1.6 at 17° from a and 0.9 at 53° from c). The plasmon is given for light polarised in the direction in which the crystal conducts best. That polarisation's ε₁ first rises through zero at 2.22 eV, but with an ε₂ of 4.4 that is too damped to count as a plasmon. With such a loss a zero counts only if its width is under a fifth of its energy, and this one's width is more than that energy. The lowest zero that is sharp, or has little loss, is the plasmon at 18.32 eV.", "Up to 8 eV, the mean ε₂ of the transitions between bands has local peaks of 15 at 2.3 eV and 6.5 at 6.4 eV. For light polarised in the direction in which the crystal conducts best, the ε₂ of the transitions between bands is already over 1 at 0.3 eV, the lowest energy that is looked at, so no onset is given. A clear window, in which it stays under 1 just above the plasmon, is looked for only where the plasmon lies under 5 eV.", "At 633 nm, by axis, ε is −1.5 + 4.4i along b, 6.5 + 18i at 19° from c and 11 + 18i at 17° from a. Depending on the polarisation, the reflectance runs from 38 to 50%, a contrast of 12 points.", "The absorption of a small sphere of it in water has no strong, clear peak between 0.5 and 5 eV. The sphere's plasmon needs ε₁ near −3.5 and a small ε₂.", "From 0.3 eV, the lowest energy that is looked at, to 1.49 eV the crystal is hyperbolic: ε₁ is negative for one polarisation and positive for another, and in both larger in size than ε₂. The loss matters least at 0.72 eV, where ε is −35 + 13i along b and 23 + 12i at 60° from a. Its upper end is set by the positive ε₁, and just beyond it ε is 23 + 24i nearly perpendicular to the bc plane.", "The remaining notes are on the crystal's structure and ground state.", "The crystal's relaxation began in space group P1 with 8 atoms in the primitive cell, and ended within 0.03 Å of the higher symmetry of space group Cm.", "Started from a learned potential's guess instead, DFT relaxes the crystal into another form, with space group Pm and 24.17 Å³ per atom, which is 16 meV per atom lower, and which the energy above the hull doesn't count."]}, "run_times": {"this_property": ["r²SCAN+rVV10 single point with independent-particle optics (8 atoms, 324 k-points, 124 bands, k·p interpolation between the k-points): 63 s on 16 vCPUs (AMD EPYC)."]}}